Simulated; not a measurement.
{"formula": "TaCoCuGa", "space_group": "F-43m", "property": "magnetic ground state among collinear orders", "method": {"name": "r²SCAN", "program": "dft", "known_error": "On insulators without a U in our tests, it told rightly whether a magnet has a net moment or is an antiferromagnet in 124 of 135, missed measured ordered moments by 0.4 μB on average, and gave an order to 9 of 22 that really have none. Its competing phases and elements may have used any of our builds. Put on one zero, their energies agreed within 0.13 meV per atom in nine of ten, but about one magnetic run in fifty ended in another state."}, "notes": ["The moments are spins alone, and a site's is that within a sphere whose radius is about 0.4 of its atom's shortest bond.", "The values with spin–orbit coupling rest on a further run, with no atom moved and the spins started along c. All the others leave it out.", "r²SCAN puts the magnetic metals Cr, Fe and Co too low in energy beside many of their compounds, so one that has been made can seem unstable, most of all where that element is among its competing phases."], "caution": "Some of these results are doubtful; see the notes after them.", "values": {"magnetic_order": "antiferromagnetic", "kind_of_order_is_decided_in_this_method": true, "net_moment_μB_per_formula_unit": 0.0, "site_moments_μB": {"Co": [0.7, -0.7]}, "with_spin_orbit": {"sizes_of_spin_moments_μB": {"Co": 0.68}}, "without_it_on_the_same_k_points": {"sizes_of_spin_moments_μB": {"Co": 0.69}}, "list_of_orders": [{"order": "the ground state's order (spins opposed in half of the Co–Co pairs at 4.20 Å)", "energy_meV_per_magnetic_atom": -15.7}, {"order": "no moments", "energy_meV_per_magnetic_atom": 0}]}, "structure": {"cell": {"a": 5.955}, "sites": [["Ta", "4a", 0, 0, 0], ["Co", "4c", 0.25, 0.25, 0.25], ["Cu", "4d", 0.75, 0.75, 0.75], ["Ga", "4b", 0.5, 0.5, 0.5]], "relaxed_in": "r²SCAN", "starting_structure": "a calculated one from the Open Quantum Materials Database"}, "ground_state": {"method": "r²SCAN", "program": "dft", "energy_above_hull_meV_per_atom": 143}, "notes_on_the_results": {"notes": ["By their coarse meshes of k-points, the list's energies can be several meV off.", "Spins are opposed in half of the Co–Co pairs at 4.21 Å and in all at 5.95 Å. The spins form alternating (111) layers, 3.4 Å apart.", "This is the lowest state found from seven collinear starts. The list's distances and energies, per Co, are from rougher runs with fewer k-points, on the structure relaxed from parallel spins. With the two compared states relaxed and with the full k-points, this state lies 17.0 meV per Co below the state without moments.", "Calculated moments can open a gap as narrow as this crystal's in one that is really a metal, as r²SCAN's do in TaSe₂, though a real gap may also be wider."]}}